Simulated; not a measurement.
{"formula": "PdRhTe4", "space_group": "P2/m", "property": "relaxed structure and formation energy", "method": {"name": "r²SCAN+rVV10", "program": "dft", "known_error": "On layered crystals in our tests, it missed measured formation enthalpies by 0.08 eV per atom and volumes by 1.9% on average. Its competing phases and elements may have used one too. Put on one zero, their energies agreed within 0.13 meV per atom in nine of ten, but about one magnetic run in fifty ended in another state."}, "notes": ["A learned potential took the relaxation's first steps, and DFT finished it. No distortion of lower symmetry was looked for, except any that an order of spins or orbitals brings, so the crystal may be unstable against one.", "The values with spin–orbit coupling rest on a further run, with no atom moved. All the others leave it out.", "The hull is built from a list of measured and predicted phases of these elements, in the same method. Most of those were relaxed by a learned potential and then loosely by DFT, which in a few left the potential's cell as it was.", "In our tests the cohesive energies of 22 transition metals missed by 0.4 eV per atom on average, and a compound carries its elements' errors in proportion.", "The states at the Fermi level are averaged over about 0.1 eV.", "A label such as Te1 counts that element's sites, in the structure's order.", "The formation energy is relative to fcc Pd (ferromagnetic in r²SCAN+rVV10, unlike the real metal; the moments lower that metal by about 10 meV per Pd atom), fcc Rh and trigonal Te.", "Our list of phases has no other structure of this formula, so none was compared."], "structure": {"cell": {"a": 5.249, "b": 4.007, "c": 6.938, "beta": 90.92}, "sites": [["Pd", "1a", 0, 0, 0], ["Rh", "1f", 0, 0.5, 0.5], ["Te", "2m", 0.2606, 0, 0.3476], ["Te", "2n", 0.2528, 0.5, 0.8319]], "relaxed_in": "r²SCAN+rVV10", "before_relaxation": {"source": "a calculated one from the Alexandria database", "space_group": "P2/m", "cell": {"a": 5.27, "b": 4.044, "c": 7.026, "beta": 90.53}, "sites": [["Pd", "1a", 0, 0, 0], ["Rh", "1f", 0, 0.5, 0.5], ["Te", "2m", 0.2594, 0, 0.3451], ["Te", "2n", 0.253, 0.5, 0.8293]]}}, "values": {"formation_energy_eV_per_atom": -0.414, "energy_above_hull_meV_per_atom": 3, "cohesive_energy_eV_per_atom": 3.79, "band_gap_eV": 0.0, "states_at_fermi_level_per_eV_per_atom": 0.33, "unenhanced_sommerfeld_coefficient_mJ_per_K2_per_mol_of_atoms": 0.77, "density_g_per_cm3": 8.19, "volume_Å3_per_atom": 24.32, "magnetic_order": "none", "formation_energy_with_spin_orbit_eV_per_atom": -0.409, "band_gap_with_spin_orbit_eV": 0.0, "states_at_fermi_level_with_spin_orbit_per_eV_per_atom": 0.33, "dimensions_of_bonding": 2, "is_polar": false, "nearest_neighbours_Å": {"Rh–Te": 2.64, "Pd–Te": 2.68}, "neighbours": {"Pd": "6 Te (4 at 2.68 and 2 at 2.75 Å) [PdTe₆ octahedron, angles 82 to 98°]", "Rh": "6 Te (2 at 2.64 and 4 at 2.66 Å) [RhTe₆ octahedron, angles 82 to 98°]", "Te1": "2 Rh at 2.66 Å and 1 Pd at 2.75 Å", "Te2": "1 Rh at 2.64 Å and 2 Pd at 2.68 Å"}, "lowest_mixture_of_other_formulas": [{"formula": "Pd2RhTe6", "space_group": "P-31m", "share_of_atoms": 0.75, "formation_energy_eV_per_atom": -0.396, "structure_is_by_analogy": true}, {"formula": "RhTe2", "space_group": "C2/m", "share_of_atoms": 0.25, "formation_energy_eV_per_atom": -0.479, "structure_is_by_analogy": true}], "energy_above_that_mixture_meV_per_atom": 3}, "notes_on_the_results": {"notes": ["Through its 6 Te, Pd shares edges with 2 Pd and 4 Rh. Through its 6 Te, Rh shares edges with 4 Pd and 2 Rh.", "The strongest bonds, judged by their lengths, form layers, and the shortest contact between those is Te–Te at 3.26 Å.", "The RhTe₂ in the mixture lies 24 meV per atom below a measured form, which is in space group Pa-3 (COD 4124648).", "The relaxed crystal is itself among the listed phases, one from Alexandria.", "No lower state came from starting with parallel spins."]}, "run_times": {"relaxation_and_ground_state": ["The learned potential PET-MAD, first guess at the structure, which DFT may not use (6 atoms): 9 s on 4 vCPUs (Intel Xeon).", "r²SCAN+rVV10 single point, 2 runs (6 atoms): 17 s (224 k-points, light settings) and 18 s (72 k-points, spin-polarised) on 4 vCPUs (AMD EPYC).", "r²SCAN+rVV10 single point, 2 runs (6 atoms, 224 k-points, spin-polarised, light settings): 7 to 10 s each on 16 vCPUs (AMD EPYC).", "r²SCAN+rVV10 relaxation, 2 runs (6 atoms): 17 s (240 k-points, 8 steps) and 24 s (576 k-points, 7 steps) on 16 vCPUs (AMD EPYC).", "r²SCAN+rVV10 single point with band energies (6 atoms, 320 k-points, bands at 420 k-points): 15 s on 16 vCPUs (AMD EPYC).", "r²SCAN+rVV10 single point with density of states (6 atoms, 144 k-points, 1,152-point k-mesh for the density of states): 11 s on 16 vCPUs (AMD EPYC).", "r²SCAN+rVV10+SOC single point with density of states (6 atoms, 144 k-points, 1,152-point k-mesh for the density of states): 33 s on 16 vCPUs (AMD EPYC).", "Together these used 34 vCPU-minutes."]}}